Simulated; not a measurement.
{"formula": "Ag9In4", "space_group": "P-43m", "property": "plasma frequency and Fermi velocity", "method": {"name": "r²SCAN", "program": "The DFT code and BoltzTraP2 26.3.1", "known_error": "In our tests on 28 metals, its plasma frequencies missed the measured ones by 13% in the median and were mostly too high, most of all in the magnets Fe and FeSn, at 1.7 and 2.6 times the measured."}, "notes": ["BoltzTraP2 interpolated the bands from 1120 irreducible k-points. The sums over the Fermi surface are at 300 K, without spin–orbit coupling. The plasma frequency is Drude's, unscreened. All electrons are taken to have one mean free path λ, which isn't calculated. Correlations that make electrons heavier are left out."], "values": {"plasma_frequency_eV": 4.54, "rms_fermi_velocity_1e5_m_per_s": 9.24, "resistivity_times_mean_free_path_1e-16_ohm_m2": 23.5}, "structure": {"cell": {"a": 9.927}, "sites": [["Ag", "4e", 0.1049, 0.1049, 0.1049], ["Ag", "4e", 0.3292, 0.3292, 0.3292], ["Ag", "4e", 0.8256, 0.8256, 0.8256], ["Ag", "6f", 0.3563, 0, 0], ["Ag", "6g", 0.1431, 0.5, 0.5], ["Ag", "12i", 0.1831, 0.1831, 0.5302], ["In", "4e", 0.6213, 0.6213, 0.6213], ["In", "12i", 0.31, 0.31, 0.0344]], "relaxed_in": "r²SCAN", "starting_structure": "a measured one from the Crystallography Open Database"}, "ground_state": {"method": "r²SCAN", "program": "dft", "energy_above_hull_meV_per_atom": 0, "magnetic_order": "none"}, "notes_on_the_results": {"notes": ["On their own k-mesh, these sums have 0.17 states per eV and atom at the Fermi level."]}, "run_times": {"this_property": ["r²SCAN single point with band energies, 16 runs (52 atoms, 54 k-points): from 56 s (bands at 10 k-points) to 35 min (bands at 374 k-points) on 16 vCPUs, summing to 3.2 h.", "BoltzTraP2, band interpolation and Boltzmann transport, 7 runs (52 atoms): from 3 s (9 bands, 10 irreducible k-points) to 24 s (11 bands, 1,120 irreducible k-points) on 4 vCPUs (AMD EPYC), summing to 55 s.", "Together these used 51 vCPU-hours."]}}